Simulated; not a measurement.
{"formula": "FeRh4", "space_group": "C2/m", "property": "magnetic ground state among collinear orders", "method": {"name": "r²SCAN", "program": "dft", "known_error": "On metals of V to Ni other than oxides and halides in our tests, it told rightly whether a magnet has a net moment or is an antiferromagnet in 82 of 96, made strong magnets' net moments 14% too large on average, and gave moments to 13 of 22 that have no magnetic order. Its competing phases and elements may have used any of our builds. Put on one zero, their energies agreed within 0.13 meV per atom in nine of ten, but about one magnetic run in fifty ended in another state."}, "notes": ["The moments are spins alone, and a site's is that within a sphere whose radius is about 0.4 of its atom's shortest bond.", "A label such as Rh1 counts that element's sites, in the structure's order.", "r²SCAN puts the magnetic metals Cr, Fe and Co too low in energy beside many of their compounds, so one that has been made can seem unstable, most of all where that element is among its competing phases.", "Plain r²SCAN's moments in the antiferromagnetic metals that we tested were about right where the measured ones are large, but 1 to 2 μB too high where those are about 2 μB or less. Plain r²SCAN also gives moments, small or large, to many metals that have no magnetic order."], "caution": "Some of these results are doubtful; see the notes after them.", "values": {"magnetic_order": "antiferromagnetic", "kind_of_order_is_decided_in_this_method": true, "net_moment_μB_per_formula_unit": 0.0, "site_moments_μB": {"Fe": [3.3, -3.3], "Rh1": [0.29, -0.29], "Rh2": [0.07, -0.07]}, "list_of_orders": [{"order": "the ground state's order (spins opposed in none of the Fe–Fe pairs at 2.70 Å, none at 4.63 Å and all at 5.93 Å)", "energy_meV_per_magnetic_atom": -46}, {"order": "spins opposed in none of the Fe–Fe pairs at 2.70 Å, all at 4.63 Å and none at 5.93 Å", "energy_meV_per_magnetic_atom": -30}, {"order": "spins opposed in none of the Fe–Fe pairs at 2.70 Å, all at 4.63 Å and all at 5.93 Å", "energy_meV_per_magnetic_atom": -25}, {"order": "spins opposed in half of the Fe–Fe pairs at 2.70 Å, 1/4 at 4.63 Å and 1/4 at 5.93 Å", "energy_meV_per_magnetic_atom": -15.7}, {"order": "parallel spins", "energy_meV_per_magnetic_atom": 0}, {"order": "spins opposed in all of the Fe–Fe pairs at 2.70 Å, half at 4.63 Å and half at 5.93 Å", "energy_meV_per_magnetic_atom": 29}]}, "structure": {"cell": {"a": 8.847, "b": 2.7, "c": 6.551, "beta": 120.18}, "sites": [["Fe", "2a", 0, 0, 0], ["Rh", "4i", 0.2048, 0, 0.806], ["Rh", "4i", 0.3992, 0, 0.6011]], "relaxed_in": "r²SCAN", "starting_structure": "a calculated one from the Alexandria database"}, "ground_state": {"method": "r²SCAN", "program": "dft", "energy_above_hull_meV_per_atom": 42}, "notes_on_the_results": {"notes": ["By their coarse meshes of k-points, the list's energies can be several meV off.", "Spins are parallel out to 5.40 Å, and opposed in all of the Fe–Fe pairs at 5.93 Å and in none at 6.00 Å. The spins form alternating (001) layers, 5.7 Å apart.", "This is the lowest state found from nine collinear starts. The list's distances and energies, per Fe, are from rougher runs with fewer k-points, on the structure relaxed from parallel spins. With the two compared states relaxed and with the full k-points, this state lies 45 meV per Fe below parallel spins. The list leaves out further states, from −2.3 up."]}}